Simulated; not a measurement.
{"formula": "V2CuSb3", "space_group": "P-4m2", "property": "orbital make-up of the electronic states", "method": {"name": "r²SCAN, with Löwdin's projections of the states", "program": "our DFT code", "known_error": "In our tests on 61 crystals, our DFT code and VASP agreed within 0.05 eV on a centre and 1 point on a share nine times in ten, but another choice of orbitals often changes a share by 10 to 60% of itself, and typically moves a centre by 0.1 eV, or by 0.3 for an early metal's d and 0.7 for a metal's p."}, "notes": ["Our DFT code projects the states on free atoms' orbitals, made orthogonal by Löwdin's method, and our own script averages over energy, so counts and shares are approximate.", "A shell's centre is the mean energy of the middle 80% of its filled states, over all its element's atoms, and its marks are the means around their 10% and 90% points. Its count includes its share of the bonds, so a formally empty shell has one too.", "Energies are from the Fermi level, and states are counted down to −12 eV, or −17 for V 3d, Sb 5s and Sb 5p. A shell may have gaps between its marks, so its centre is a mean and needn't be a level. Weight in a distant band can pull a mark far out, and the centre too.", "Densities of states are of both spins, and are converged to about 5%, except beside narrow peaks and in dips. Those at the Fermi level are averaged over about 0.1 eV, so beside a steep edge they take in its tail.", "The rest of the states lies in shells that aren't named, such as most elements' outer s, or in no orbital, as between the atoms. Most metals' empty p shells aren't projected on, so their neighbours' counts and shares take in part of that weight.", "These states are calculated without spin–orbit coupling, which would split Sb 5p.", "The remaining notes are on the crystal's structure and ground state.", "r²SCAN can give a metal moments that are too large, or that the real one lacks, and can choose the wrong order."], "caution": "The crystal's structure or ground state is in some doubt; see the notes after the results.", "structure": {"cell": {"a": 3.705, "c": 8.063}, "sites": [["V", "2g", 0, 0.5, 0.2619], ["Cu", "1a", 0, 0, 0], ["Sb", "1b", 0.5, 0.5, 0], ["Sb", "2g", 0, 0.5, 0.6201]], "relaxed_in": "r²SCAN", "starting_structure": "a calculated one from the Alexandria database"}, "values": {"filled_shells": {"V 3d": {"electrons_per_atom": 4.1, "centre_eV": -1.68, "lower_mark_eV": -4.5, "upper_mark_eV": -0.5}, "Cu 3d": {"electrons_per_atom": 9.7, "centre_eV": -3.28, "lower_mark_eV": -4.4, "upper_mark_eV": -2.1}, "Sb 5s": {"electrons_per_atom": 1.7, "centre_eV": -9.77, "lower_mark_eV": -11.8, "upper_mark_eV": -5.0}, "Sb 5p": {"electrons_per_atom": 3.5, "centre_eV": -3.56, "lower_mark_eV": -7.0, "upper_mark_eV": -1.2}}, "states_at_the_fermi_level_per_eV_per_atom": 0.23, "mean_states_per_eV_per_atom_in_ranges_from_the_fermi_level": {"−1.5 to 0 eV": 0.74, "−0.3 to 0 eV": 0.25, "0 to 0.3 eV": 0.32, "0 to 1.5 eV": 0.83}, "shares_at_the_fermi_level_percent": {"V 3d": 63, "Sb 5p": 24, "Cu 3d": 4, "Sb 5s": 1, "the rest": 9}, "states_at_the_fermi_level_per_eV_per_atom_of_its_element": {"V 3d": 0.43, "Cu 3d": 0.057, "Sb 5s": 0.004, "Sb 5p": 0.11}}, "ground_state": {"method": "r²SCAN", "program": "our DFT code", "energy_above_hull_meV_per_atom": 123, "magnetic_order": "ferromagnetic", "kind_of_order_is_decided_in_this_method": false}, "notes_on_the_results": {"notes": ["Within 1.5 eV of the Fermi level the density of states, per eV and atom and averaged over about 0.1 eV, is highest (1.22) at +1.45 eV. Within 1.5 eV of the Fermi level it is lowest (0.23) at the Fermi level.", "The remaining notes are on the crystal's structure and ground state.", "The magnetic order is undecided, since the lowest states are too close to rank with confidence."]}, "run_times": {"this_property": ["Our DFT code, r²SCAN single point with density of states (6 atoms, 500 k-points, 2,592-point k-mesh for the density of states, spin-polarised): 35 s on 16 vCPUs (AMD EPYC)."]}}